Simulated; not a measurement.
{"material": "amorphous Ga₀.₇Al₀.₃O₀.₉₁N₀.₃₉ on InAlAs₂", "family": "amorphous insulators on silicon, germanium and other cubic channels", "design": {"channel": "InAlAs2", "host": "Ga", "guest": "Al", "share": 0.3, "nitrogen": 0.3}, "what": "one cell of amorphous Ga₀.₇Al₀.₃O₀.₉₁N₀.₃₉", "formula": "Al17Ga39N22O51", "method": "Quenched from the melt with the learned potential PET-MAD, which also gave the vibrations, and relaxed with its cell in r²SCAN (our DFT code). The gap with vibrations is from one snapshot, so its difference from the gap at rest is noisy. A gap is at Γ. It passes over one filled level for every 20 anions, and up to as many empty ones that are spread over fewer than ten atoms. The optical permittivity is from r²SCAN in VASP.", "check_against_measurements": {"summary": "This method failed its check, against internal photoemission from one group on 12 channels and photoemission from seven groups on silicon. Between channels, a change in the insulator's conduction edge over the channel's valence edge was 0.68 eV off (root mean square), where 0.5 was allowed and predicting no change gives 0.70. A change of insulator was 0.69 eV off for electrons, against 0.64, and 0.87 for holes, against 0.92. Without silica, both were about twice as far off as predicting no change. Against internal photoemission, the conduction edges of insulators other than silica lay 0.5 eV too low on silicon, on average, and 0.5 eV too high on germanium. Barriers for holes were 0.7 eV too high on average, and Al₂O₃'s and HfO₂'s on silicon 0.9 to 2.3 eV too high. Nine of the alloy channels weren't compared, SiGe among them. The channel's gap, which the barrier for electrons subtracts, is unchecked, as are the density, the permittivity and the bonds.", "properties": {}}, "caveats": ["By our own rule, a cell is partly crystallised if its cations' strongest Bragg peak is over half a perfect crystal's. Glassy ones have 0.15 to 0.4 of it, and some lie between.", "The hybrid's gaps of these glasses can miss those of real films by about 2 eV either way. Silica's is 9.9 eV against a measured 8.9 (Afanas'ev and Stesmans, 2000)."], "quench_ps": 14.4, "partly_crystallised": false, "density_g_cm3": 4.005, "optical_permittivity_zz": 3.389, "gap_ev": {"r2scan": 2.381, "hse06": 3.355, "dielectric_dependent_pbe0": 4.492, "dielectric_dependent_pbe0_with_vibrations": 4.13}, "cations": {"Al": {"anions_around": 4.176, "median_bond_angstrom": 1.803}, "Ga": {"anions_around": 3.949, "median_bond_angstrom": 1.892}}, "largest_force_left_ev_angstrom": 0.024, "structure_from_learned_potential": {"lattice_angstrom": [[12.132, 0.0, 0.0], [0.0, 12.132, 0.0], [0.0, 0.0, 12.132]], "sites_fractional": [["O", 0.6444, 0.7516, 0.8541], ["Ga", 0.5635, 0.3152, 0.9709], ["O", 0.8327, 0.3795, 0.4881], ["Ga", 0.8279, 0.8496, 0.1467], ["O", 0.6695, 0.3898, 0.6595], ["O", 0.1274, 0.7153, 0.3056], ["O", 0.2854, 0.8414, 0.15], ["O", 0.4314, 0.0467, 0.7907], ["Al", 0.4241, 0.1176, 0.5731], ["Ga", 0.1872, 0.0606, 0.3758], ["O", 0.3057, 0.5935, 0.0842], ["O", 0.0348, 0.2782, 0.9521], ["N", 0.8185, 0.1876, 0.0056], ["O", 0.2929, 0.5547, 0.8402], ["Ga", 0.3507, 0.4541, 0.0973], ["O", 0.5228, 0.5988, 0.4317], ["Ga", 0.1017, 0.4072, 0.0152], ["O", 0.2501, 0.8447, 0.7624], ["Al", 0.7003, 0.1322, 0.544], ["Ga", 0.7597, 0.247, 0.1346], ["Al", 0.5834, 0.5016, 0.7095], ["Ga", 0.3703, 0.6999, 0.1616], ["Ga", 0.5769, 0.0223, 0.7336], ["Ga", 0.7906, 0.8293, 0.41], ["Ga", 0.964, 0.1689, 0.0245], ["Al", 0.7614, 0.0474, 0.3429], ["N", 0.0611, 0.9126, 0.5933], ["Al", 0.9842, 0.6888, 0.2969], ["Ga", 0.9669, 0.4322, 0.2437], ["Ga", 0.0988, 0.0556, 0.6227], ["O", 0.2897, 0.9432, 0.3675], ["N", 0.0471, 0.1522, 0.1512], ["O", 0.3334, 0.6765, 0.3207], ["O", 0.9337, 0.7704, 0.4045], ["Al", 0.9526, 0.2186, 0.2617], ["O", 0.4473, 0.4594, 0.2214], ["O", 0.8557, 0.9678, 0.4489], ["O", 0.0958, 0.6727, 0.7294], ["N", 0.4921, 0.9824, 0.2057], ["Al", 0.2149, 0.2359, 0.7171], ["Ga", 0.7494, 0.3301, 0.3724], ["N", 0.2375, 0.7514, 0.5274], ["N", 0.4582, 0.4065, 0.7099], ["O", 0.4314, 0.1156, 0.4262], ["Ga", 0.6035, 0.8572, 0.1909], ["Ga", 0.4771, 0.7227, 0.3512], ["Ga", 0.0955, 0.2761, 0.4499], ["Ga", 0.7065, 0.1367, 0.9182], ["O", 0.7526, 0.5714, 0.433], ["Ga", 0.4762, 0.052, 0.9369], ["O", 0.6013, 0.6248, 0.6412], ["O", 0.0831, 0.6734, 0.9733], ["O", 0.1858, 0.5271, 0.4527], ["O", 0.8091, 0.1762, 0.6298], ["Ga", 0.444, 0.9794, 0.3512], ["N", 0.6955, 0.7742, 0.5162], ["Ga", 0.311, 0.2396, 0.9891], ["O", 0.6926, 0.131, 0.2169], ["O", 0.9815, 0.5656, 0.5816], ["Ga", 0.6874, 0.7586, 0.6862], ["Ga", 0.8899, 0.2988, 0.6076], ["O", 0.024, 0.3619, 0.5468], ["Ga", 0.338, 0.8589, 0.5111], ["Al", 0.7466, 0.6427, 0.8685], ["Ga", 0.1913, 0.8508, 0.2697], ["O", 0.3387, 0.2209, 0.6275], ["N", 0.0644, 0.3162, 0.3057], ["O", 0.268, 0.2868, 0.8443], ["N", 0.6415, 0.0072, 0.8714], ["Al", 0.7414, 0.3854, 0.7896], ["O", 0.2612, 0.1776, 0.2954], ["O", 0.0083, 0.4875, 0.1079], ["O", 0.4763, 0.2405, 0.2331], ["O", 0.6963, 0.8516, 0.0614], ["N", 0.4772, 0.8535, 0.4401], ["N", 0.5681, 0.1443, 0.6301], ["O", 0.2248, 0.3936, 0.6457], ["O", 0.9343, 0.9437, 0.1027], ["Ga", 0.9591, 0.6312, 0.0401], ["O", 0.0658, 0.2395, 0.7152], ["N", 0.5164, 0.7323, 0.2038], ["N", 0.421, 0.3693, 0.9786], ["Ga", 0.1656, 0.251, 0.1984], ["Al", 0.6197, 0.8675, 0.9389], ["O", 0.7362, 0.1866, 0.4158], ["O", 0.8799, 0.3714, 0.7515], ["Al", 0.3591, 0.364, 0.5919], ["O", 0.5679, 0.1584, 0.0196], ["O", 0.6435, 0.3481, 0.1003], ["N", 0.3465, 0.0916, 0.0193], ["N", 0.8452, 0.3256, 0.242], ["Ga", 0.8842, 0.5238, 0.4717], ["Ga", 0.3729, 0.957, 0.0972], ["Al", 0.2203, 0.6579, 0.4116], ["O", 0.0798, 0.465, 0.8734], ["Ga", 0.305, 0.9773, 0.7445], ["O", 0.9595, 0.5496, 0.3366], ["Al", 0.3882, 0.2349, 0.3523], ["Al", 0.6009, 0.8884, 0.5187], ["Al", 0.5538, 0.3635, 0.2108], ["N", 0.6514, 0.2741, 0.8485], ["N", 0.3946, 0.3552, 0.4455], ["N", 0.8168, 0.6948, 0.7434], ["Ga", 0.1571, 0.6081, 0.8632], ["Al", 0.648, 0.6325, 0.5013], ["O", 0.6757, 0.5129, 0.8301], ["N", 0.1327, 0.1388, 0.4954], ["Ga", 0.565, 0.28, 0.7102], ["N", 0.2266, 0.3436, 0.0886], ["N", 0.0827, 0.9559, 0.3134], ["Ga", 0.5504, 0.1199, 0.1699], ["Ga", 0.0165, 0.3385, 0.8135], ["O", 0.8272, 0.6122, 0.9788], ["Al", 0.9935, 0.0167, 0.2071], ["Ga", 0.1195, 0.4828, 0.5752], ["O", 0.8943, 0.0919, 0.2869], ["O", 0.6168, 0.3937, 0.336], ["Ga", 0.1584, 0.7982, 0.6517], ["Ga", 0.4761, 0.4649, 0.3808], ["O", 0.1988, 0.0857, 0.7335], ["O", 0.5928, 0.8891, 0.6645], ["Ga", 0.3553, 0.421, 0.8348], ["Ga", 0.9497, 0.6604, 0.6969], ["Ga", 0.9977, 0.91, 0.4514], ["O", 0.6527, 0.0121, 0.4653], ["N", 0.7378, 0.8912, 0.2741], ["O", 0.9206, 0.7182, 0.1686], ["O", 0.4813, 0.9028, 0.9893], ["O", 0.3617, 0.9862, 0.5954]]}, "structure_after_r2scan": {"lattice_angstrom": [[12.173, 0.001, -0.049], [0.001, 11.922, 0.032], [-0.049, 0.032, 12.29]], "sites_fractional": [["O", 0.6459, 0.7513, 0.8556], ["Ga", 0.5631, 0.3158, 0.9724], ["O", 0.8312, 0.3798, 0.4917], ["Ga", 0.8254, 0.8487, 0.1485], ["O", 0.6674, 0.3895, 0.6618], ["O", 0.1284, 0.713, 0.3071], ["O", 0.2847, 0.8406, 0.1526], ["O", 0.4312, 0.0457, 0.7913], ["Al", 0.4241, 0.1184, 0.5723], ["Ga", 0.1875, 0.0609, 0.3748], ["O", 0.3037, 0.5939, 0.0854], ["O", 0.0324, 0.2762, 0.9508], ["N", 0.8155, 0.1854, 0.011], ["O", 0.291, 0.5581, 0.8419], ["Ga", 0.3503, 0.4525, 0.096], ["O", 0.5261, 0.5981, 0.4335], ["Ga", 0.1008, 0.4062, 0.0141], ["O", 0.2481, 0.8441, 0.76], ["Al", 0.7012, 0.1331, 0.544], ["Ga", 0.7585, 0.2478, 0.1375], ["Al", 0.5832, 0.5035, 0.711], ["Ga", 0.3698, 0.6977, 0.1656], ["Ga", 0.576, 0.0216, 0.7348], ["Ga", 0.791, 0.8282, 0.4096], ["Ga", 0.9615, 0.1669, 0.0255], ["Al", 0.7621, 0.0489, 0.3434], ["N", 0.0622, 0.9088, 0.5883], ["Al", 0.9853, 0.6884, 0.2966], ["Ga", 0.9677, 0.4335, 0.2414], ["Ga", 0.1018, 0.0537, 0.6166], ["O", 0.2902, 0.9414, 0.3682], ["N", 0.0461, 0.1522, 0.1509], ["O", 0.3343, 0.6729, 0.3228], ["O", 0.934, 0.7692, 0.4023], ["Al", 0.9533, 0.2185, 0.2604], ["O", 0.446, 0.4608, 0.2216], ["O", 0.857, 0.969, 0.4465], ["O", 0.0952, 0.6717, 0.7297], ["N", 0.49, 0.9818, 0.2071], ["Al", 0.2134, 0.2401, 0.7146], ["Ga", 0.7521, 0.3329, 0.3724], ["N", 0.2419, 0.7449, 0.5284], ["N", 0.4571, 0.4089, 0.7115], ["O", 0.4304, 0.1156, 0.4271], ["Ga", 0.6025, 0.8561, 0.192], ["Ga", 0.4779, 0.7219, 0.3526], ["Ga", 0.0987, 0.281, 0.4452], ["Ga", 0.7034, 0.1358, 0.923], ["O", 0.7549, 0.5737, 0.4315], ["Ga", 0.4751, 0.049, 0.9368], ["O", 0.6041, 0.6262, 0.6403], ["O", 0.0827, 0.6792, 0.9726], ["O", 0.1821, 0.5212, 0.4511], ["O", 0.8113, 0.1733, 0.629], ["Ga", 0.4439, 0.9791, 0.3512], ["N", 0.6995, 0.7756, 0.518], ["Ga", 0.3097, 0.2386, 0.9858], ["O", 0.6901, 0.1326, 0.2205], ["O", 0.9815, 0.5697, 0.5805], ["Ga", 0.6906, 0.7603, 0.6854], ["Ga", 0.8941, 0.2968, 0.6087], ["O", 0.0237, 0.3624, 0.5421], ["Ga", 0.3396, 0.857, 0.5112], ["Al", 0.7496, 0.6444, 0.8681], ["Ga", 0.1928, 0.8499, 0.2713], ["O", 0.3388, 0.2218, 0.6279], ["N", 0.0661, 0.3168, 0.3018], ["O", 0.2667, 0.2875, 0.8425], ["N", 0.637, 0.0062, 0.8731], ["Al", 0.741, 0.3843, 0.7892], ["O", 0.2619, 0.1777, 0.2941], ["O", 0.0094, 0.4875, 0.1067], ["O", 0.4751, 0.2409, 0.2349], ["O", 0.6942, 0.8509, 0.0644], ["N", 0.4782, 0.853, 0.4411], ["N", 0.5684, 0.1445, 0.6299], ["O", 0.2243, 0.3951, 0.6453], ["O", 0.9317, 0.9429, 0.1023], ["Ga", 0.9611, 0.6335, 0.0407], ["O", 0.0641, 0.2453, 0.7128], ["N", 0.5155, 0.7298, 0.2068], ["N", 0.4204, 0.3697, 0.9772], ["Ga", 0.1656, 0.2502, 0.196], ["Al", 0.6185, 0.8646, 0.9418], ["O", 0.7398, 0.1874, 0.4169], ["O", 0.879, 0.3715, 0.7504], ["Al", 0.3589, 0.367, 0.592], ["O", 0.5663, 0.1566, 0.0221], ["O", 0.6411, 0.3493, 0.1017], ["N", 0.3442, 0.088, 0.0147], ["N", 0.8456, 0.3273, 0.2427], ["Ga", 0.8861, 0.5239, 0.4707], ["Ga", 0.3734, 0.9557, 0.0979], ["Al", 0.2214, 0.6533, 0.4115], ["O", 0.0774, 0.468, 0.8756], ["Ga", 0.3045, 0.9785, 0.7428], ["O", 0.9596, 0.5484, 0.3371], ["Al", 0.3877, 0.2361, 0.3527], ["Al", 0.6016, 0.8887, 0.5197], ["Al", 0.5537, 0.365, 0.2115], ["N", 0.6491, 0.2739, 0.8505], ["N", 0.3952, 0.3562, 0.4471], ["N", 0.8197, 0.7, 0.7456], ["Ga", 0.1561, 0.6122, 0.8646], ["Al", 0.6511, 0.632, 0.5026], ["O", 0.6775, 0.5143, 0.829], ["N", 0.1338, 0.1405, 0.492], ["Ga", 0.563, 0.2797, 0.7125], ["N", 0.2263, 0.3413, 0.0855], ["N", 0.0832, 0.9556, 0.312], ["Ga", 0.5493, 0.1203, 0.1709], ["Ga", 0.0153, 0.34, 0.8145], ["O", 0.8308, 0.6131, 0.9774], ["Al", 0.9926, 0.0147, 0.206], ["Ga", 0.1177, 0.4842, 0.5757], ["O", 0.893, 0.0907, 0.2829], ["O", 0.6177, 0.3939, 0.3352], ["Ga", 0.1608, 0.7948, 0.6484], ["Ga", 0.4776, 0.4647, 0.38], ["O", 0.1969, 0.0872, 0.729], ["O", 0.5934, 0.8885, 0.6638], ["Ga", 0.3556, 0.4234, 0.835], ["Ga", 0.9496, 0.6635, 0.6957], ["Ga", 0.9981, 0.91, 0.4485], ["O", 0.6537, 0.0129, 0.4654], ["N", 0.7371, 0.8902, 0.2747], ["O", 0.9216, 0.7167, 0.1695], ["O", 0.4809, 0.8988, 0.9927], ["O", 0.3615, 0.9854, 0.596]]}, "run_times": ["r²SCAN and HSE06 on the channel's crystal in our DFT code (8 atoms): 322 s on 16 vCPUs (Intel Xeon).", "melt, quench and vibrations of the glass with PET-MAD, 6 runs (129 atoms): 3,050 to 4,004 s each on 4 vCPUs (AMD EPYC).", "r²SCAN relaxation of the glass in our DFT code, 6 runs (129 atoms): 147 to 541 s each on 16 vCPUs (AMD EPYC, Intel Xeon).", "levels of the glass in our DFT code, once with HSE06 and twice with dielectric-dependent PBE0, 6 runs (129 atoms): 323 to 1,130 s each on 16 vCPUs (AMD EPYC, Intel Xeon).", "melt and quench of the insulator on the channel with PET-MAD, 10 runs (276 atoms): 1,274 to 2,020 s each on 16 vCPUs (AMD EPYC).", "r²SCAN relaxation of the stack in our DFT code, 10 runs (276 atoms): 225 to 588 s each on 16 vCPUs (AMD EPYC, Intel Xeon)."]}